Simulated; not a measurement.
{"formula": "Ni3Ir2Pt2", "space_group": "C2/m", "property": "plasma frequency and Fermi velocity", "method": {"name": "r²SCAN", "program": "The DFT code and BoltzTraP2 26.3.1", "known_error": "In our tests on 28 metals, its plasma frequencies missed the measured ones by 13% in the median and were mostly too high, most of all in the magnets Fe and FeSn, at 1.7 and 2.6 times the measured."}, "notes": ["BoltzTraP2 interpolated the bands from 13741 irreducible k-points. The sums over the Fermi surface are at 300 K, without spin–orbit coupling. The plasma frequency is Drude's, unscreened. All electrons are taken to have one mean free path λ, which isn't calculated. Correlations that make electrons heavier are left out.", "These are the figures of the magnetic order that is given, and can change much with that order.", "The remaining notes are on the crystal's structure and ground state.", "r²SCAN can give a metal moments that are too large, or that the real one lacks, and can choose the wrong order."], "structure": {"cell": {"a": 8.446, "b": 3.761, "c": 5.882, "beta": 98.62}, "sites": [["Ni", "2a", 0, 0, 0], ["Ni", "4i", 0.2885, 0, 0.8564], ["Ir", "4i", 0.1435, 0, 0.4293], ["Pt", "4i", 0.4244, 0, 0.2663]], "relaxed_in": "r²SCAN", "starting_structure": "a calculated one from the Alexandria database"}, "values": {"plasma_frequency_eV": 4.61, "rms_fermi_velocity_1e5_m_per_s": 3.12, "resistivity_times_mean_free_path_1e-16_ohm_m2": 8.22, "lowest_plasma_frequency_eV": 4.14, "highest_plasma_frequency_eV": 4.97, "resistivity_times_mean_free_path_along_best_axis_1e-16_ohm_m2": 7.04, "resistivity_times_mean_free_path_along_worst_axis_1e-16_ohm_m2": 9.29, "spin_polarisation_of_current_percent": -7}, "ground_state": {"method": "r²SCAN", "program": "dft", "energy_above_hull_meV_per_atom": 83, "magnetic_order": "ferromagnetic"}, "notes_on_the_results": {"notes": ["The plasma frequency is 4.97 eV along b, 4.68 at 3° from c and 4.14 at 3° from the normal to the bc plane, with a root mean square of 4.61.", "The resistivity times λ is 7.04 × 10⁻¹⁶ Ω m² along b, 8.69 at 21° from c and 9.29 at 8° from [101], with a harmonic mean of 8.22.", "The mean plasma frequency is 3.15 eV for the majority spin and 3.37 eV for the minority spin, which add in squares. In these sums the two spins have 0.37 and 0.73 states per eV and atom, with root-mean-square velocities of 3.68 and 2.80 × 10⁵ m/s. With one relaxation time, the current's spin polarisation is 7%, in favour of the minority spin."]}, "run_times": {"this_property": ["r²SCAN single point with band energies, 43 runs (7 atoms, 1,296 k-points, spin-polarised): from 22 s (bands at 321 k-points) to 70 s (bands at 572 k-points) on 16 vCPUs, summing to 24 min.", "BoltzTraP2, band interpolation and Boltzmann transport, 3 runs (7 atoms): from 11 s (16 bands, 218 irreducible k-points) to 30 s (17 bands, 1,640 irreducible k-points) on 4 vCPUs (AMD EPYC), summing to 55 s.", "BoltzTraP2, band interpolation and Boltzmann transport, 2 runs (7 atoms, 17 bands): 65 s (4,888 irreducible k-points) and 11 min (13,741 irreducible k-points) on 32 vCPUs.", "Together these used 13 vCPU-hours."]}}